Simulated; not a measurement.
{"title": "First ligand exchange, on amorphous SiO₂ with 4.1 OH per nm²: Sn(NMe₂)₄ binds at O–H and loses NMe₂ as HNMe₂", "sort": "first ligand exchange", "process": "Steps of this sort occur in a precursor's half-cycle of atomic layer deposition. These molecules and this surface are one of many combinations that were calculated for comparison, and need not be a working process.", "equation": "O–H* + Sn(NMe₂)₄ → O–Sn(NMe₂)₃* + HNMe₂", "notation": "A star marks what is bound to the surface. NMe₂ is dimethylamido.", "surface": "amorphous SiO₂ with 4.1 OH per nm²", "molecules": ["Sn(NMe₂)₄, tetrakis(dimethylamido)tin (TDMASn)", "HNMe₂, dimethylamine"], "series": [{"series": "on several surfaces: Sn(NMe₂)₄ binds at X–H and loses NMe₂ as HNMe₂", "what_changes": "the surface", "here": "amorphous SiO₂ with 4.1 OH per nm²"}, {"series": "on amorphous SiO₂ with 4.1 OH per nm²: M(NMe₂)₄ binds at O–H and loses NMe₂ as HNMe₂", "what_changes": "the central atom M", "here": "Sn"}, {"series": "on amorphous SiO₂ with 4.1 OH per nm²: Sn(NMe₂)₄ loses one NMe₂ after another, the first as it arrives from the gas", "what_changes": "the number of ligands already lost", "here": 0}], "method": {"slab": "The slab was cut from a glass that the learned potential PET-MAD-S 1.6 quenched from the melt, and that r²SCAN+rVV10 relaxed to zero stress. Its lower part is held, and the cut bonds there are capped with H or OH. That potential chose which silanols to condense, and annealed the top, and r²SCAN+rVV10 then chose among several forms. This is one patch of 1.5 nm² of one glass, whose sites differ from each other and from other patches'. It has strained small rings, and hollows about 5 Å deep. For this record DFT relaxed all but the 34 held atoms of the slab's 101 (Si₂₉H₁₂O₆₀), in a periodic cell of 12.05 by 12.04 Å at 91° (1.45 nm²) that is 27.5 Å high.", "dft": "Plane-wave PAW DFT in our DFT code, with a cutoff of 540 eV (around which the plane waves fade out), the Γ point alone, Gaussian smearing of 0.01 eV and a dipole correction. Each gas is one molecule in a box, at the same cutoff. Structures were converged on r²SCAN+rVV10's own forces, to 0.03 eV/Å unless a doubt says otherwise, by our optimiser, in which a learned potential only chooses the next point. Each energy is then a single point with a search for lower electronic states, magnetic ones included. The values in HSE06-D3(BJ), rev-vdW-DF2, RPBE and ωB97M-V are such single points on r²SCAN+rVV10's structures, and not those methods' own minima or saddles. RPBE has no dispersion term, so can put a state that dispersion binds, as it does a large adsorbed molecule, far too high.", "search": "Paths were searched with the potential PET-MAD (PET-MAD-S 1.6, learned from r²SCAN without spin), with D3(BJ) added. From 24 choices of reacting atoms it relaxed 261 poses with the bonds half made, tried to climb from 40 of them to saddles, and drove the bonds from 20 other starts, and found 29 paths, repeats included. The choices were of these sorts: at an OH bonded to one Si, with that group's own hydrogen; at an OH bonded to one Si, with the proton of a neighbour, an OH bonded to one Si; at an OH bonded to one Si, with that group's own hydrogen, from a start that also touches an OH bonded to one Si. A second learned potential made 190 further searches for saddles and relaxed 200 poses of the adsorbed gas. 4 of the lowest paths were then tried in DFT. A lower path, or another reaction altogether, may exist. Any barrier between the gas and the path's start wasn't searched for in DFT.", "zero_point_terms": "They are harmonic, from the vibrations of 16 atoms at and around the reacting bonds, with all the others held. Each is for r²SCAN+rVV10's own states, and needn't suit a method whose value is between others. None is given for a value whose free molecule isn't wholly among those atoms.", "warnings": "The optimiser's points go through the program's interface for dynamics, which can warn of a trajectory's energy whenever the search jumps to an unrelated structure. A real change of electronic state at a given structure shows against its single point, and is then listed as a doubt."}, "known_errors": ["This sort of step missed our check against measurements. Against 4 measured apparent activation energies, of silanes with silica's OH and of water with Al–CH₃, with zero-point terms added, r²SCAN+rVV10 was off by 0.27 eV on average (31% of their mean size), and too low in 2. On the same structures the error was 0.26 eV (30%) in HSE06-D3(BJ), 0.28 eV (33%) in rev-vdW-DF2, 0.48 eV (56%) in RPBE. Of 5 differences over 0.3 eV between those cases, r²SCAN+rVV10 had the right sign in 3, and was off by 0.45 eV (55%) on average. One reference was measured in supercritical CO₂, and one is our slope through two measured rates. No barrier of a metal precursor, or on a nitride, was checked. As a rough test of energies, one molecule's ligand exchanges in r²SCAN+rVV10 released this share of a whole cycle's measured heat, which includes the film's condensation: 72% for Al₂O₃.", "In 97 random steps of this kind, searched with one potential, a second search with twice the tries found a path more than 0.1 eV lower, or one with no barrier, in 16, where barriers averaged 0.9 eV. Three slower ones hadn't ended, and neither search can find a mechanism that wasn't among its routes.", "On our structures, mostly of non-metals, VASP's single points repeated 133 of r²SCAN+rVV10's barriers to 0.008 eV on average (1% of their mean size), and 159 reaction energies to 0.012 eV (1%). A finer k-mesh moved such values by under 0.01 eV on average (under 1%), and by 0.17 eV at most.", "Energies are electronic ones, extrapolated to no smearing, with no zero-point, thermal or entropy terms and no spin–orbit coupling. They hold for this slab and coverage, and the slab's size wasn't varied for this case."], "reacting_bonds": {"site_and_mechanism": "at an OH bonded to one Si, with that group's own hydrogen", "bonds_to_form": ["H101–N113", "Sn102–O100"], "bonds_to_break": ["O100–H101"], "bonds_free_to_break_or_stay": ["Sn102–N113"]}, "outcome": "No barrier was found along this path. DFT followed it downhill to the reacted state. It starts 0.35 eV below the reactants apart, with the gas's nearest atom 2.3 Å from one of the surface's. The gas can also stay whole, as the adsorbed complex, and the barrier from that is unknown. The path's largest rise is from the path's end to the products apart.", "values": [{"quantity": "barrier from the path's start to its end", "definition": "No saddle was found, in r²SCAN+rVV10. The other methods didn't test that.", "eV": {"r²SCAN+rVV10": 0.0}}, {"quantity": "largest rise", "definition": "Each method's own largest rise from one state to a later one, between the reactants and the products, among the states that it calculated, but for the adsorbed complex. In r²SCAN+rVV10 it's from the path's end to the products apart.", "eV": {"r²SCAN+rVV10": 0.52, "HSE06-D3(BJ)": 0.34, "rev-vdW-DF2": 0.41, "RPBE": 0.0, "ωB97M-V": 0.44}, "agreement": "The slab's 4 methods with dispersion span 0.18 eV, or 35% of r²SCAN+rVV10's value.", "zero_point_term_to_add_eV": {"r²SCAN+rVV10": -0.1}}, {"quantity": "adsorption energy", "definition": "The energy of the adsorbed complex less that of the reactants apart. It's negative where the gas binds, before it reacts. Only places near the reacting sites were searched.", "eV": {"r²SCAN+rVV10": -1.62, "HSE06-D3(BJ)": -1.67, "rev-vdW-DF2": -1.58, "RPBE": -0.36, "ωB97M-V": -1.49}, "agreement": "The slab's 4 methods with dispersion agree on the sign, and span 0.18 eV, or 11% of r²SCAN+rVV10's value. RPBE, without dispersion, has the same sign as r²SCAN+rVV10."}, {"quantity": "reaction energy", "definition": "The energy of the products apart less that of the reactants apart. It's negative where the step releases energy. The surface after was relaxed from this path's end, and may not be in its lowest form.", "eV": {"r²SCAN+rVV10": -1.55, "HSE06-D3(BJ)": -1.62, "rev-vdW-DF2": -1.46, "RPBE": -0.68, "ωB97M-V": -1.53}, "agreement": "The slab's 4 methods with dispersion agree on the sign, and span 0.16 eV, or 10% of r²SCAN+rVV10's value. RPBE, without dispersion, has the same sign as r²SCAN+rVV10."}, {"quantity": "reaction energy to the lowest product found", "definition": "The same equation's energy, to the lowest product of a separate search over sites and conformers, which a learned potential proposed and DFT relaxed. No path to that product was calculated. This case's series take this value. Its route or site, before it relaxed: at an OH bonded to one Si, with that group's own hydrogen. In it O100 is bonded to Si79 and Sn102; Sn102 is bonded to N104, O100, N122 and N131.", "eV": {"r²SCAN+rVV10": -1.64, "HSE06-D3(BJ)": -1.71, "rev-vdW-DF2": -1.54, "RPBE": -0.76, "ωB97M-V": -1.61}, "agreement": "The slab's 4 methods with dispersion agree on the sign, and span 0.17 eV, or 10% of r²SCAN+rVV10's value. RPBE, without dispersion, has the same sign as r²SCAN+rVV10."}, {"quantity": "reaction energy before anything leaves", "definition": "The energy of the path's end less that of the reactants apart.", "eV": {"r²SCAN+rVV10": -2.06, "HSE06-D3(BJ)": -1.96, "rev-vdW-DF2": -1.87, "RPBE": -0.22, "ωB97M-V": -1.97}, "agreement": "The slab's 4 methods with dispersion agree on the sign, and span 0.19 eV, or 9% of r²SCAN+rVV10's value. RPBE, without dispersion, has the same sign as r²SCAN+rVV10."}, {"quantity": "desorption energy of what leaves", "definition": "The energy of the products apart less that of the path's end. It includes the surface's relaxation afterwards, and no barrier to it was searched for.", "eV": {"r²SCAN+rVV10": 0.52, "HSE06-D3(BJ)": 0.34, "rev-vdW-DF2": 0.41, "RPBE": -0.46, "ωB97M-V": 0.44}, "agreement": "The slab's 4 methods with dispersion agree on the sign, and span 0.18 eV, or 35% of r²SCAN+rVV10's value. RPBE, without dispersion, has the opposite sign to r²SCAN+rVV10.", "zero_point_term_to_add_eV": {"r²SCAN+rVV10": -0.1}}], "notes": ["DFT's first path had no barrier, and ended on the surface, before anything left, at -2.03 eV from the reactants apart in r²SCAN+rVV10. It then tried the proposed paths whose products the potential put lower. This record gives the second path. The first's last energy is -1.28 eV."], "states": {"about": "All of these are r²SCAN+rVV10's, unless a key names another method. An atom's number is its place in the cell, and a bonded neighbour is any atom within about 1.3 times the sum of the covalent radii, which at a saddle can be a mere contact. Energies count from the surface before the step, with any arriving gas far away. Stiff vibrations are the harmonic ones above 1300 cm⁻¹, of the atoms around the reacting bonds alone. A slab's gap and edges are those of the whole thin slab at its k-points, surface states and underside included, so they aren't the material's own. Where a molecule has no bound empty level, its LUMO is a state of its box. The dipole is the whole cell's, and is positive where its positive end is on top.", "in_order": [{"state": "the surface before the step", "is": "a minimum", "lengths_Å": {"O100–H101": 0.96}, "stiff_vibrations_per_cm": [3867], "bonded_neighbours_Å": {"O100": "H101 0.96, Si79 1.63", "H101": "O100 0.96"}, "bader_charges_e": {"O100": -1.44, "H101": 0.62}, "gap_eV": {"r²SCAN+rVV10": 6.22, "HSE06-D3(BJ)": 7.34}, "band_edges_from_the_vacuum_eV": {"r²SCAN+rVV10": {"highest_filled": -8.15, "lowest_empty": -1.93}, "HSE06-D3(BJ)": {"highest_filled": -9.09, "lowest_empty": -1.75}}, "dipole_e_Å": -0.49}, {"state": "the arriving gas", "is": "a molecule of SnC₈H₂₄N₄", "lengths_Å": {"Sn102–N113": 2.03}, "bonded_neighbours_Å": {"Sn102": "N104 2.03, N122 2.03, N131 2.03, N113 2.03", "N113": "C114 1.45, C112 1.45, Sn102 2.03"}, "bader_charges_e": {"Sn102": 2.14, "N113": -1.23}, "homo_lumo_gap_eV": {"r²SCAN+rVV10": 3.89, "HSE06-D3(BJ)": 4.82}}, {"state": "the adsorbed complex", "is": "a minimum off the path, the lowest that was found with the gas whole, which may lie at another site", "energy_eV": -1.62, "lengths_Å": {"Sn102–N113": 2.07, "N122–H101": 1.46, "N113–H93": 1.6}, "bonded_neighbours_Å": {"H93": "O92 1.02", "H101": "O100 1.09", "Sn102": "N104 2.01, N131 2.02, N113 2.07, N122 2.10", "N113": "C114 1.47, C112 1.47, Sn102 2.07", "N122": "C121 1.47, C123 1.48, Sn102 2.10"}, "bader_charges_e": {"H93": 0.63, "H101": 0.61, "Sn102": 2.12, "N113": -1.2, "N122": -1.2, "sum over the atoms from the gas": 0.23}, "gap_eV": {"r²SCAN+rVV10": 3.72, "HSE06-D3(BJ)": 4.82}, "dipole_e_Å": 0.27}, {"state": "the path's start", "is": "no minimum, but the point from which DFT's free relaxation began, as the potential's search placed it", "energy_eV": -0.35, "lengths_Å": {"H101–N113": 2.28, "Sn102–O100": 4.84, "O100–H101": 0.97, "Sn102–N113": 2.07}}, {"state": "the path's end", "is": "a minimum", "energy_eV": -2.06, "lengths_Å": {"H101–N113": 1.02, "Sn102–O100": 2.19, "O100–H101": 2.17, "Sn102–N113": 2.29}, "bonded_neighbours_Å": {"O100": "Si79 1.60, Sn102 2.19", "H101": "N113 1.02", "Sn102": "N104 2.03, N131 2.07, N122 2.09, N113 2.29, O100 2.19", "N113": "H101 1.02, C114 1.48, C112 1.48, Sn102 2.29"}, "bader_charges_e": {"O100": -1.55, "H101": 0.41, "Sn102": 2.23, "N113": -1.11}, "gap_eV": {"r²SCAN+rVV10": 3.06, "HSE06-D3(BJ)": 4.09}, "dipole_e_Å": -0.21}, {"state": "the surface after the step", "is": "a minimum", "lengths_Å": {"Sn102–O100": 2.02}, "bonded_neighbours_Å": {"O100": "Si79 1.61, Sn102 2.02", "Sn102": "N131 2.01, N104 2.02, N122 2.05, O100 2.02"}, "bader_charges_e": {"O100": -1.52, "Sn102": 2.2}, "gap_eV": {"r²SCAN+rVV10": 3.61, "HSE06-D3(BJ)": 4.7}, "band_edges_from_the_vacuum_eV": {"r²SCAN+rVV10": {"highest_filled": -5.35, "lowest_empty": -1.74}, "HSE06-D3(BJ)": {"highest_filled": -6.02, "lowest_empty": -1.32}}, "dipole_e_Å": 0.12}, {"state": "the leaving gas", "is": "a molecule of C₂H₇N", "lengths_Å": {"H101–N113": 1.01}, "bonded_neighbours_Å": {"H101": "N113 1.01", "N113": "H101 1.01, C112 1.45, C114 1.45"}, "bader_charges_e": {"H101": 0.34, "N113": -1.03}, "homo_lumo_gap_eV": {"r²SCAN+rVV10": 5.14, "HSE06-D3(BJ)": 5.59}}]}, "structures": {"about": "Positions in Å of the reacting groups and the atoms that hold them, with the vacuum along +z. The slab is periodic in its plane, so two bonded atoms may be printed a cell apart. The minima and saddles are r²SCAN+rVV10's.", "the path's start": "Si79 11.29 6.56 14.97; O100 11.23 5.32 16.03; H101 11.83 5.19 16.79; Sn102 12.79 3.83 20.37; C103 10.63 5.87 21.07; N104 11.93 5.34 21.42; C105 12.78 6.33 22.05; H106 10.68 6.70 20.36; H107 10.13 6.24 21.97; H108 9.99 5.09 20.64; H109 13.78 5.92 22.23; H110 12.36 6.64 23.01; H111 12.90 7.24 21.43; C112 13.83 3.36 17.62; N113 13.22 4.42 18.42; C114 14.04 5.64 18.40; H115 13.24 2.44 17.70; H116 14.87 3.13 17.92; H117 13.86 3.66 16.56; H118 14.14 6.01 17.38; H119 13.57 6.42 19.00; H120 15.06 5.48 18.79; C121 12.01 1.06 21.06; N122 11.64 2.15 20.18; C123 10.19 2.30 20.11; H124 11.60 0.12 20.68; H125 13.10 0.95 21.11; H126 11.64 1.18 22.10; H127 9.74 1.36 19.77; H128 9.92 3.07 19.39; H129 9.73 2.55 21.08; C130 14.14 3.18 22.93; N131 14.41 3.46 21.53; C132 15.60 2.77 21.07; H133 13.23 3.67 23.26; H134 14.97 3.54 23.56; H135 14.03 2.10 23.14; H136 15.83 3.02 20.03; H137 15.52 1.67 21.15; H138 16.46 3.07 21.68", "the path's end": "Si79 11.26 6.47 14.87; O100 11.32 5.14 15.76; H101 13.21 4.31 15.08; Sn102 12.44 4.54 17.54; C103 10.40 6.72 18.19; N104 11.71 6.19 18.48; C105 12.62 7.24 18.90; H106 10.41 7.52 17.43; H107 9.98 7.16 19.10; H108 9.71 5.94 17.86; H109 13.63 6.85 19.05; H110 12.29 7.67 19.85; H111 12.68 8.06 18.17; C112 14.23 2.64 15.57; N113 13.87 4.06 15.82; C114 15.03 4.96 15.73; H115 13.33 2.04 15.52; H116 14.88 2.27 16.35; H117 14.76 2.57 14.61; H118 15.51 4.87 14.75; H119 14.71 5.99 15.86; H120 15.76 4.72 16.50; C121 11.99 1.81 18.58; N122 11.34 2.77 17.67; C123 9.95 2.96 18.08; H124 11.45 0.86 18.54; H125 13.02 1.62 18.27; H126 12.01 2.16 19.62; H127 9.40 2.02 17.99; H128 9.45 3.69 17.45; H129 9.86 3.30 19.13; C130 13.58 4.49 20.33; N131 13.95 4.30 18.94; C132 15.12 3.47 18.86; H133 12.64 5.03 20.42; H134 14.35 5.06 20.86; H135 13.47 3.53 20.86; H136 15.48 3.33 17.85; H137 14.97 2.47 19.30; H138 15.95 3.93 19.42"}, "run_times": ["search for the step's paths with the learned potential PET-MAD and D3(BJ) (138 atoms): 9,553 s on 16 vCPUs (AMD EPYC).", "first guesses at the step's saddles with the learned potential PET-MAD and D3(BJ) (138 atoms): 456 s on 16 vCPUs (Intel Xeon).", "searches for saddles and their ends with a learned potential, and not DFT, 3 runs (138 atoms): 40 to 287 s each on one shared H100.", "turning groups about their bonds, with no energies: 3 s on 4 vCPUs (Intel Xeon).", "relaxations with a learned potential, and not DFT, 2 runs (128 to 138 atoms): 46 to 73 s each on one shared H100.", "checks of the proposed structures with the learned potential PET-MAD and D3(BJ), 2 runs (138 atoms): 83 to 332 s each on 8 vCPUs (AMD EPYC, Intel Xeon).", "r²SCAN+rVV10 relaxation in our DFT code, with the learned potential PET-MAD choosing the steps, 22 runs (101 to 138 atoms): 30 to 468 s each on 16 vCPUs (AMD EPYC, Intel Xeon).", "r²SCAN+rVV10 single point in our DFT code, with a search for lower electronic states, 26 runs (101 to 138 atoms): 40 to 229 s each on 16 vCPUs (AMD EPYC, AMD EPYC 9R45, Intel Xeon, Intel Xeon 6975P-C, Intel Xeon Platinum 8259CL).", "r²SCAN+rVV10 relaxation of a molecule in our DFT code, with the learned potential PET-MAD choosing the steps (37 atoms): 37 s on 16 vCPUs (AMD EPYC).", "r²SCAN+rVV10 single point of a molecule in our DFT code, with a search for lower electronic states (37 atoms): 30 s on 16 vCPUs (AMD EPYC).", "r²SCAN+rVV10 search for saddles and their ends in our DFT code, with the learned potential PET-MAD choosing the steps, 2 runs (138 atoms): 851 to 2,753 s each on 16 vCPUs (Intel Xeon).", "search for the lowest product with the learned potential PET-MAD and D3(BJ) (138 atoms): 808 s on 16 vCPUs (AMD EPYC).", "r²SCAN+rVV10 relaxation of a molecule in our DFT code, with the learned potential PET-MAD choosing the steps, 3 runs (10 atoms): 26 to 52 s each on 8 vCPUs (AMD EPYC, Intel Xeon).", "r²SCAN+rVV10 single point of a molecule in our DFT code, with a search for lower electronic states, 3 runs (10 atoms): 25 to 53 s each on 8 vCPUs (AMD EPYC, Intel Xeon).", "rev-vdW-DF2 single point in our DFT code, with a search for lower electronic states, 4 runs (101 to 128 atoms): 30 to 106 s each on 16 vCPUs (AMD EPYC, Intel Xeon).", "RPBE single point in our DFT code, with a search for lower electronic states, 4 runs (101 to 128 atoms): 18 to 60 s each on 16 vCPUs (AMD EPYC, Intel Xeon).", "HSE06-D3(BJ) single point in our DFT code, with a search for lower electronic states, 2 runs (128 atoms): 16 to 18 s each on one H100.", "ωB97M-V single point in our DFT code, with a search for lower electronic states, 2 runs (128 atoms): 37 to 69 s each on one H100.", "rev-vdW-DF2 single point of a molecule in our DFT code, with a search for lower electronic states (37 atoms): 29 s on 16 vCPUs (AMD EPYC).", "RPBE single point of a molecule in our DFT code, with a search for lower electronic states (37 atoms): 18 s on 16 vCPUs (AMD EPYC).", "HSE06-D3(BJ) single point of a molecule in our DFT code, with a search for lower electronic states (37 atoms): 10 s on one H200.", "ωB97M-V single point of a molecule in our DFT code, with a search for lower electronic states (37 atoms): 23 s on one H200.", "rev-vdW-DF2 single point of a molecule in our DFT code, with a search for lower electronic states, 2 runs (10 atoms): 20 to 52 s each on 8 vCPUs (AMD EPYC, Intel Xeon).", "RPBE single point of a molecule in our DFT code, with a search for lower electronic states, 2 runs (10 atoms): 13 to 18 s each on 8 vCPUs (AMD EPYC, Intel Xeon).", "HSE06-D3(BJ) single point of a molecule in our DFT code, with a search for lower electronic states, 2 runs (10 atoms): 24 to 40 s each on 8 vCPUs (AMD EPYC, Intel Xeon).", "ωB97M-V single point of a molecule in our DFT code, with a search for lower electronic states, 2 runs (10 atoms): 57 to 167 s each on 8 vCPUs (AMD EPYC, Intel Xeon).", "HSE06-D3(BJ) single point in our DFT code, with a search for lower electronic states, 2 runs (101 atoms): 14 to 15 s each on one H200.", "ωB97M-V single point in our DFT code, with a search for lower electronic states, 2 runs (101 atoms): 30 to 35 s each on one H200.", "rev-vdW-DF2 single points on 3 structures in our DFT code, with a search for lower electronic states, 2 runs (138 atoms): 244 to 265 s each on 16 vCPUs (Intel Xeon, Intel Xeon Platinum 8488C).", "RPBE single points on 3 structures in our DFT code, with a search for lower electronic states, 2 runs (138 atoms): 128 to 209 s each on 16 vCPUs (Intel Xeon).", "HSE06-D3(BJ) single points on 3 structures in our DFT code, with a search for lower electronic states, 2 runs (138 atoms): 47 to 56 s each on one H100.", "ωB97M-V single points on 3 structures in our DFT code, with a search for lower electronic states, 2 runs (138 atoms): 92 to 100 s each on one H100.", "r²SCAN+rVV10 force constants by finite differences in our DFT code, 9 runs (37 to 138 atoms): 128 to 1,312 s each on 16 vCPUs (AMD EPYC, Intel Xeon).", "r²SCAN+rVV10 force constants by finite differences in our DFT code, 2 runs (10 atoms): 162 to 428 s each on 8 vCPUs (AMD EPYC, Intel Xeon)."]}